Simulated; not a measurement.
{"formula": "K3Na3CrBr8", "space_group": "C2/m", "property": "relaxed structure and formation energy", "method": {"name": "r²SCAN+U+rVV10 (U = 1 eV on Cr)", "program": "dft", "known_error": "On oxides and halides with a U in our tests, it missed measured formation enthalpies by 0.03 eV per atom and volumes by 2% on average. Its competing phases and elements may have used any of our builds. Put on one zero, their energies agreed within 0.13 meV per atom in nine of ten, but about one magnetic run in fifty ended in another state."}, "notes": ["A learned potential took the relaxation's first steps, and DFT finished it. No distortion of lower symmetry was looked for, except any that an order of spins or orbitals brings, so the crystal may be unstable against one.", "The hull is built from a list of measured and predicted phases of these elements, in the same method. Most of those were relaxed by a learned potential and then loosely by DFT, which in a few left the potential's cell as it was.", "The energies of the metals with a U, and of O₂, F₂ and Cl₂, each have a shift that is fitted to measured formation enthalpies.", "A label such as K1 counts that element's sites, in the structure's order.", "The formation energy is relative to bcc K, bcc Na, Cr's fitted energy and solid Br₂.", "Our list of phases has no other structure of this formula, so none was compared.", "In our tests on five chlorides and bromides, the gap in r²SCAN with a U was up to 1.5 eV too narrow.", "r²SCAN+U+rVV10 can choose the wrong magnetic order, or give one to a crystal that really has none.", "With a U, an order of the d orbitals can distort a crystal far more than it really does."], "caution": "Some of these results are doubtful; see the notes after them.", "values": {"formation_energy_eV_per_atom": -1.679, "energy_above_hull_meV_per_atom": 29, "band_gap_eV": 1.37, "gap_is_direct": false, "least_direct_gap_eV": 1.43, "density_g_per_cm3": 3.14, "volume_Å3_per_atom": 30.91, "magnetic_order": "ferromagnetic", "kind_of_order_is_decided_in_this_method": false, "net_moment_μB_per_formula_unit": 4.0, "dimensions_of_bonding": 3, "is_polar": false, "nearest_neighbours_Å": {"Cr–Br": 2.6, "Na–Br": 2.94, "K–Br": 3.2}, "neighbours": {"K1 and K2": "6 Br at 3.20 to 3.24 Å [KBr₆ octahedron, angles 70 to 110°]", "Na1 and Na2": "6 Br at 2.94 to 3.01 Å [NaBr₆ octahedron, angles 75 to 105°]", "Cr": "6 Br (4 at 2.60 and 2 at 3.03 Å) [CrBr₆ octahedron, uneven bonds]", "Br1": "2 Na at 2.94 Å, 1 Cr at 3.03 Å and 2 K at 3.20 Å", "Br2": "3 Na (2 at 2.95 and 1 at 2.96 Å) and 3 K (2 at 3.20 and 1 at 3.22 Å)", "Br3": "1 Cr at 2.60 Å, 2 Na at 2.98 and 3.01 Å and 2 K at 3.23 and 3.24 Å"}, "lowest_mixture_of_other_formulas": [{"formula": "NaBr", "space_group": "Fm-3m", "share_of_atoms": 0.4, "formation_energy_eV_per_atom": -1.8, "structure_is_from": "the Materials Project"}, {"formula": "KCrBr3", "space_group": "Pnma", "share_of_atoms": 0.333, "formation_energy_eV_per_atom": -1.38, "structure_is_by_analogy": true}, {"formula": "KBr", "space_group": "Fm-3m", "share_of_atoms": 0.267, "formation_energy_eV_per_atom": -1.979, "structure_is_from": "the Materials Project"}], "energy_above_that_mixture_meV_per_atom": 29}, "structure": {"cell": {"a": 14.835, "b": 8.435, "c": 8.913, "beta": 123.75}, "sites": [["K", "2a", 0, 0, 0], ["K", "4e", 0.25, 0.25, 0], ["Na", "2d", 0, 0.5, 0.5], ["Na", "4f", 0.25, 0.25, 0.5], ["Cr", "2c", 0, 0, 0.5], ["Br", "4i", 0.2454, 0, 0.7253], ["Br", "4i", 0.2599, 0, 0.2785], ["Br", "8j", 0.0077, 0.2202, 0.3034]], "relaxed_in": "r²SCAN+U+rVV10 (U = 1 eV on Cr)", "before_relaxation": {"source": "a calculated one from the Alexandria database", "space_group": "R-3m", "cell": {"a": 8.708, "c": 22.634}, "sites": [["K", "9d", 0.5, 0, 0.5], ["Na", "9e", 0.5, 0, 0], ["Cr", "3a", 0, 0, 0], ["Br", "6c", 0, 0, 0.2594], ["Br", "18h", 0.1496, 0.8504, 0.0671]]}}, "notes_on_the_results": {"notes": ["The crystal's relaxation began in space group R-3m with 15 atoms in the primitive cell, and didn't keep that symmetry.", "Through its 6 Br, each Na shares edges with 4 Na and 2 Cr. Through its 6 Br, Cr shares edges with 6 Na. That count leaves out K.", "The magnetic order is undecided, since the lowest states are too close to rank with confidence. The spins lie 8.4 Å or more apart and hardly couple, so they would be paramagnetic at all but the lowest temperatures.", "The gap depends on the order: in r²SCAN+U+rVV10 and on the same k-points, another state, with opposed spins and no net moment, has a gap that is 0.05 eV wider.", "Occupations of the d shells' natural orbitals, out of 1 for each spin, with U = 1 eV on Cr: Cr, majority 0.99 × 3, 0.98, 0.29 and minority 0.16, 0.08, 0.04, 0.03 × 2.", "The electrons with a U may settle in several states, and this is the lowest that a search found in this cell. The orbitals with a U have less symmetry than the starting structure, and the atoms were free to follow.", "The band gap is indirect, from Γ to a point near k = (0.01, 0.51, −0.49). Both edges of the gap belong to the majority spin. The least direct gap within one spin lies at a point near k = (0, 0.47, 0.48). Here k is in the reciprocal axes of the conventional cell."]}, "run_times": {"relaxation_and_ground_state": ["The learned potential PET-OMat, first guess at the structure, which DFT may not use (15 atoms): 12 s on 4 vCPUs (Intel Xeon).", "r²SCAN+U+rVV10 single point (15 atoms, 25 k-points, spin-polarised): 1.9 min on 4 vCPUs (Intel Xeon).", "r²SCAN+U+rVV10 search for the lowest filling of the orbitals, 3 runs (15 atoms, 9 k-points, spin-polarised, light settings): 43 s to 4.5 min each on 4 vCPUs (Intel Xeon), summing to 6.9 min.", "r²SCAN+U+rVV10 single point, 7 runs (15 atoms, spin-polarised): from 21 s (16 k-points, light settings) to 30 s (25 k-points) on 4 vCPUs (Intel Xeon), summing to 3.0 min.", "r²SCAN+U+rVV10 single point, 13 runs (spin-polarised): from 6 s (15 atoms, 3×3×3 k-mesh) to 39 s (30 atoms, 50 k-points) on 16 vCPUs, summing to 3.4 min.", "r²SCAN+U+rVV10 relaxation, 3 runs (15 atoms, spin-polarised): from 28 s (3×3×3 k-mesh, 7 steps) to 38 s (50 k-points, 4 steps) on 16 vCPUs (Intel Xeon), summing to 98 s.", "r²SCAN+U+rVV10 single point with band energies, 3 runs (15 atoms, 100 k-points, spin-polarised): from 18 s (bands at 66 k-points) to 41 s (bands at 30 k-points) on 16 vCPUs, summing to 92 s.", "Together these used 2.6 vCPU-hours."]}}